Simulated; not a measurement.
{"formula": "RbKPtS2", "space_group": "Imm2", "property": "Bader charges", "method": {"name": "r²SCAN+rVV10, with Bader's analysis of the density", "program": "our DFT code", "known_error": "In our tests on over 100 crystals, our DFT code's and VASP's mean charges of an element differed by 0.01 e in the median, and by about 0.3 e at most, in perchlorates, where our DFT code's match a calculation with all the electrons."}, "notes": ["A Bader charge is not an oxidation state: in a salt it's usually smaller, and in an alloy it also counts how the atoms share the space.", "Our own script averages the atoms' charges, and gives any maximum of the density on a bond between two like atoms of a non-metal or metalloid to those atoms.", "The values leave out spin–orbit coupling.", "The remaining notes are on the crystal's structure and ground state.", "The gap in r²SCAN+rVV10 is typically 20 to 30% too narrow, by our tests."], "values": {"mean_charges_e": {"Rb": 0.78, "K": 0.8, "Pt": 0.06, "S": -0.82}, "mean_basin_volumes_Å3": {"Rb": 25.2, "K": 20.9, "Pt": 23.8, "S": 27.1}}, "structure": {"cell": {"a": 3.622, "b": 7.164, "c": 9.553}, "sites": [["Rb", "2a", 0, 0, 0], ["K", "2a", 0, 0, 0.3851], ["Pt", "2b", 0, 0.5, 0.1898], ["S", "4d", 0, 0.2137, 0.6904]], "relaxed_in": "r²SCAN+rVV10", "starting_structure": "a calculated one from the Open Quantum Materials Database"}, "ground_state": {"method": "r²SCAN+rVV10", "program": "our DFT code", "energy_above_hull_meV_per_atom": 6, "magnetic_order": "none"}, "run_times": {"this_property": ["Our DFT code, r²SCAN+rVV10 single point with Bader charges (5 atoms, 288 k-points): 28 s on 4 vCPUs (Intel Xeon)."]}}